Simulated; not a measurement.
{"formula": "PbFePuO6", "space_group": "P-31c", "property": "band gap", "method": {"name": "HSE06, without phonons or spin–orbit coupling", "program": "dft", "known_error": "We have no test on such magnets, and in our tests on four magnetic dioxides of actinides HSE06 missed the measured gap by 0.3 eV on average."}, "notes": ["Whether the gap is direct is judged in the zone of the magnetic cell, which is twice as large as the crystal's primitive cell and folds its bands.", "Spin–orbit coupling, which is left out, may narrow this gap.", "In our tests on 186 insulators with lead, it took 0.3 eV off the gap in the median, and up to 1.4.", "The remaining notes are on the crystal's structure and ground state.", "A partly filled 5f shell has several states in r²SCAN, and a calculation can end in one that is up to 0.1 eV per atom above the lowest, with another gap and another ranking of the magnetic orders.", "r²SCAN puts the filled 5f levels of plutonium too high and the empty ones too low, so the real gap may be much wider than r²SCAN's, as it was by 1.5 to 2 eV in our tests of three dioxides.", "r²SCAN+U can choose the wrong magnetic order, or give one to a crystal that really has none."], "caution": "The crystal's structure or ground state is in some doubt; see the notes after the results.", "structure": {"cell": {"a": 5.349, "c": 10.675}, "sites": [["Pb", "2b", 0, 0, 0], ["Fe", "2c", "1/3", "2/3", 0.25], ["Pu", "2d", "2/3", "1/3", 0.25], ["O", "12i", 0.0039, 0.3708, 0.6477]], "relaxed_in": "r²SCAN+U (U = 2.5 eV on Fe)", "starting_structure": "a calculated one from the Alexandria database"}, "values": {"band_gap_eV": 2.06, "gap_type": "indirect", "least_direct_gap_eV": 2.11, "band_gap_with_spin_orbit_eV": null, "sizes_of_the_largest_moments_within_atomic_spheres_μB": {"Fe": 4.0, "Pu": 1.34, "O": 0.19}}, "ground_state": {"method": "r²SCAN+U", "program": "dft", "energy_above_hull_meV_per_atom": 86, "band_gap_eV": 1.14, "band_gap_with_spin_orbit_eV": 0.91, "magnetic_order": "antiferromagnetic"}, "notes_on_the_results": {"notes": ["HSE06 with spin–orbit coupling isn't set up here for magnets. The change that the coupling makes in r²SCAN+U would leave a gap of 1.83 eV, but what it does to this partly filled shell there needn't hold in HSE06.", "The remaining notes are on the crystal's structure and ground state.", "The ground state's moments on plutonium are the spins alone, without the orbital moments that spin–orbit coupling brings. The real moments on plutonium, and their order, may be quite different, or they may vanish.", "The ground state's band edges weren't searched for again with spin–orbit coupling, so its gap with that may be too wide."]}, "run_times": {"this_property": ["HSE06 single point with band energies, 2 runs (36 atoms, 16 k-points, bands at 6 k-points, spin-polarised): 12 to 22 min each on 32 vCPUs (Intel Xeon).", "PBEsol+U single point, 2 runs (36 atoms, 4 k-points, spin-polarised): 40 to 44 s each on 4 vCPUs (Intel Xeon).", "PBEsol+U search for the lowest filling of the orbitals (36 atoms, 4 k-points, spin-polarised, light settings): 2.1 min on 4 vCPUs (Intel Xeon).", "Together these used 18 vCPU-hours."]}}